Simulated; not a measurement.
{"step": "cyclo[C(CC)CHCHCHCHCH]* + O* → cyclo[C(CC)CCHCHCHCH]* + OH*", "face": "Mo(111)", "about": "Part of a network of reactions for the thermal atomic layer deposition of Mo on itself. The slab was cut from the crystal at rev-vdW-DF2's lattice (a = 3.149 Å), and is 9.7 Å thick, with its lowest 50% of atoms held. In rev-vdW-DF2 its surface energy is 8% above that of the lowest face that was tried, (110). In rev-vdW-DF2's tests of this slab with Cl, CO and an adatom, a finer k-mesh than the energies' moved an energy of adsorption by up to 0.03 eV (1.5%), a wider cell (where the site was the same) by 0.010 eV (0.6%), and more held layers by 0.06 eV (3.7%), where the percentages are of those energies' mean size.", "method": "Plane-wave PAW DFT in our DFT code. rev-vdW-DF2 made the structures and vibrations, from starts that learned potentials proposed, and r²SCAN+rVV10, optB88-vdW and RPBE are single points on those structures. optB88-vdW is close kin to rev-vdW-DF2, so their agreement shows little, and RPBE has no dispersion, so it binds large fragments too weakly. A star marks what is adsorbed. Each fragment is alone in its cell on a clean face, where a film that grows is crowded and rough. Energies are electronic, with no zero-point energy unless they say so. The slab is Mo84, with its lowest 42 atoms held, in a cell of 1.20 nm² by 27.5 Å, with a dipole correction. Its k-mesh is 2×2 shifted for structures and 3×3 shifted for energies, which are extrapolated from a Gaussian smearing of 0.2 eV. Each energy had a search for lower electronic states. rev-vdW-DF2's also tested for a magnet, and the other methods have spin only where it found one. Wavenumbers are with the slab held still, so by the reduced mass the stretch of a bond to one of its atoms is too low, by up to about half where that atom is much the lighter. Reactants and products are each at their lowest found, and apart, from runs that aren't among those timed here. Atoms count as bonded within 1.22 times the sum of their covalent radii plus 0.1 Å, and hollows of different stacking aren't told apart.", "search": "The learned potential PET-MAD began 18 scans and 40 guesses with the bonds half made, and refined the lowest, which it also tried at 24 other places. Another learned potential climbed from 32 copies of the lowest tops. DFT tried 4 of the lowest paths, and a lower one may exist. Moves between sites and conformers are taken to be faster than the step. One calculator jumped between all these structures, which is the likely cause of any warning on its trajectory's energy.", "known_errors": ["Against 15 barriers of small molecules on Ru, Rh, Ir and NiAl, derived from measurements (three are those of functionals that match molecular beams, one of them RPBE), the mean absolute error was 0.41 eV (46% of the mean size) in rev-vdW-DF2, 0.50 (55%) in r²SCAN+rVV10, 0.35 (39%) in optB88-vdW and 0.16 (18%) in RPBE. On average rev-vdW-DF2 put the 7 from the gas 0.56 eV (77%) too low, the 5 splittings on the surface 0.29 eV (31%) too low and the 3 recombinations 0.28 eV (22%) too high. In rev-vdW-DF2, 29 differences between them of over 0.2 eV (0.87 on average) were 58% off, and 86% had the right sign. So rev-vdW-DF2 missed our pass mark (0.2 eV and 25%, with differences under 50% off and 85% right in sign). RPBE met it. Trends between faces are barely tested. No measured case had a halogen, a precursor or a large ligand, or was on Mo or a silicide.", "A random 162 steps were searched again on PET-MAD alone, about three times as hard and from another seed. In rev-vdW-DF2 its top was over 0.1 eV lower (about 14% of a typical barrier) in 24, and that much higher in 11. Only 10 of the lower ones were converged saddles that lead to the products, and those were at most 0.5 eV lower.", "As a test of the program alone, VASP made r²SCAN+rVV10 single points on the same structures for 1099 steps of smaller fragments without spin. Its barriers differed from our DFT code's by a mean 0.004 eV (0.6% of their mean size), and by at most 0.03."], "outcome": "The top is a saddle that was converged on DFT's forces, with a negative curvature along its mode. DFT relaxations from its two sides gave the structures before and after it. Those could stop at 0.05 eV/Å, so either may be a shelf and no true minimum.", "top_above_the_reactants_eV": {"rev-vdW-DF2": 1.2, "r²SCAN+rVV10": 1.29, "optB88-vdW": 1.21, "RPBE": 0.97, "range": "0.32 eV, 27% of their mean size (0.09 eV without RPBE)"}, "reaction_energy_eV": {"rev-vdW-DF2": 0.37, "r²SCAN+rVV10": 0.26, "optB88-vdW": 0.35, "RPBE": 0.13, "range": "0.24 eV, 86% of their mean size (0.11 eV without RPBE)", "signs": "agree"}, "rates": {"about": "By transition-state theory, at kT/h over the highest in free energy of the top and the two sides, with no tunnelling, diffusion or count of equivalent paths. Where two fragments meet, a constant is per site, and is to be multiplied by both coverages. The adsorbate's atoms vibrate harmonically on a rigid slab, with imaginary modes and those under 50 cm⁻¹ raised to that, which understates the entropy of what is loosely bound.", "°C": [200, 300, 400], "forward": {"rev-vdW-DF2_zero_point_change_to_the_top_eV": -0.14, "rev-vdW-DF2_prefactor_over_the_top_at_300_°C_per_s": "7.3e+12", "log10_rate_constant_per_s": {"rev-vdW-DF2": [1.4, 3.5, 4.9], "r²SCAN+rVV10": [0.6, 2.7, 4.3], "optB88-vdW": [1.3, 3.4, 4.8], "RPBE": [4.0, 5.6, 6.7], "range": [3.4, 2.9, 2.4], "range_without_RPBE": [0.8, 0.8, 0.6]}}, "backward": {"rev-vdW-DF2_zero_point_change_to_the_top_eV": -0.09, "rev-vdW-DF2_prefactor_over_the_top_at_300_°C_per_s": "2.1e+12", "log10_rate_constant_per_s": {"rev-vdW-DF2": [4.4, 5.7, 6.7], "r²SCAN+rVV10": [2.3, 4.0, 5.3], "optB88-vdW": [4.1, 5.5, 6.5], "RPBE": [4.3, 5.7, 6.7], "range": [2.1, 1.7, 1.4], "range_without_RPBE": [2.1, 1.7, 1.4]}}}, "in_rev-vdW-DF2": {"apart": {"cyclo[C(CC)CHCHCHCHCH]*": "C to 4 Mo; C to 3 Mo; C to 1 Mo (×6)", "O*": "O to 4 Mo", "cyclo[C(CC)CCHCHCHCH]*": "C to 4 Mo (×2); C to 1 Mo (×2); C to 2 Mo (×2)", "OH*": "O to 2 Mo"}, "along_the_path": {"before": {"eV_against_the_top_on_the_structures_mesh": -0.81, "parting_C4–H5_Å": 1.09, "forming_H5–O14_Å": 2.17, "bonded": "C to 4 Mo; C to 3 Mo; C to 1 Mo (×6); O to 1 Mo"}, "top": {"eV_against_the_top_on_the_structures_mesh": 0.0, "parting_C4–H5_Å": 1.42, "forming_H5–O14_Å": 1.21, "bonded": "C to 4 Mo; C to 3 Mo; C to 1 Mo (×5); C to 2 Mo; O to 1 Mo"}, "after": {"eV_against_the_top_on_the_structures_mesh": -0.46, "parting_C4–H5_Å": 2.69, "forming_H5–O14_Å": 0.97, "bonded": "C to 4 Mo; C to 3 Mo; C to 1 Mo (×5); C to 2 Mo; O to 1 Mo"}}, "at_the_top": {"bonds_to_the_slab_Å": {"C1–Mo(s)": [2.11, 2.19, 2.26, 2.32], "C2–Mo(s)": [2.11, 2.5, 2.51], "C3–Mo(s)": [2.25], "C4–Mo(s)": [2.25, 2.42], "C6–Mo(s)": [2.34], "C8–Mo(s)": [2.42], "C10–Mo(s)": [2.42], "C12–Mo(s)": [2.36], "O14–Mo(s)": [1.82]}, "own_bonds_Å": {"C1–C2": 1.4, "C2–C3": 1.45, "C3–C4": 1.45, "C4–C6": 1.44, "C6–C8": 1.42, "C8–C10": 1.42, "C3–C12": 1.43, "C10–C12": 1.42, "H5–O14": 1.21}, "bader_charge_e": -2.63, "bader_charges_e": {"C1": -0.86, "C2": -0.47, "C3": -0.08, "C4": -0.41, "C6": -0.11, "C8": -0.11, "C10": -0.09, "C12": -0.12, "O14": -0.99}, "work_function_eV": {"clean": 4.27, "with_it": 4.29}, "d_band_centre_of_the_bonded_atoms_when_clean_eV": -0.15, "largest_move_of_a_slab_atom_Å": 0.27, "wavenumbers_cm-1": "1297i 121 146 167 212 238 265 280 333 361 375 418 459 512 552 602 642 659 739 762 810 821 858 899 958 983 1033 1100 1114 1125 1142 1205 1325 1334 1357 1392 1443 1454 3013 3047 3076 3090", "structure_Å": "C1 0.00 0.00 0.55; C2 -1.15 0.69 0.95; C3 -1.28 1.89 1.74; C4 -2.59 2.51 1.65; H5 -3.90 2.01 1.86; C6 -2.68 3.90 2.00; H7 -3.66 4.38 1.98; C8 -1.53 4.65 2.34; H9 -1.63 5.72 2.57; C10 -0.26 4.03 2.40; H11 0.62 4.63 2.64; C12 -0.13 2.65 2.13; H13 0.85 2.17 2.18; O14 -5.11 1.95 1.98; Mo(s) -0.41 1.05 -1.41; Mo(s) 0.51 -1.61 -0.71; Mo(s) -2.03 -1.00 0.05; Mo(s) 2.07 0.49 0.03; Mo(s) -3.00 1.53 -0.53; Mo(s) -1.19 3.55 0.22; Mo(s) -5.50 1.93 0.21"}}, "run_times": ["a search for a fragment's poses with the learned potential PET-MAD (97 atoms): 821 s on 16 vCPUs (Intel Xeon).", "a search for a step's saddles with the learned potential PET-MAD (98 atoms): 1,930 s on 16 vCPUs (AMD EPYC).", "rev-vdW-DF2 search for a saddle and its ends in our DFT code, with the learned potential PET-MAD choosing the steps, 2 runs (98 atoms): 648 to 1,150 s each on 16 vCPUs (AMD EPYC).", "rev-vdW-DF2 relaxation of a slab in our DFT code (84 atoms): 71 s on 16 vCPUs (Intel Xeon).", "rev-vdW-DF2 single point on a slab in our DFT code, with a search for lower electronic states, 3 runs (84 to 98 atoms): 73 to 595 s each on 16 vCPUs (AMD EPYC, Intel Xeon).", "r²SCAN+rVV10 single point on a slab in our DFT code, with a search for lower electronic states, 2 runs (84 to 98 atoms): 220 to 910 s each on 16 vCPUs (AMD EPYC, Intel Xeon).", "optB88-vdW single point on a slab in our DFT code, with a search for lower electronic states, 2 runs (84 to 98 atoms): 70 to 120 s each on 16 vCPUs (AMD EPYC, Intel Xeon).", "RPBE single point on a slab in our DFT code, with a search for lower electronic states, 2 runs (84 to 98 atoms): 69 to 80 s each on 16 vCPUs (AMD EPYC).", "searches for saddles and their ends with a learned potential, and not DFT (98 atoms): 33 s on one shared H100.", "rev-vdW-DF2 force constants of an adsorbate by finite differences in our DFT code, 3 runs (98 atoms): 808 to 1,270 s each on 16 vCPUs (AMD EPYC, Intel Xeon)."]}